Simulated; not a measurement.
{"material": "P4/mmm CoPt(001) on P4/mmm BaNb₇O₉(001)", "family": "joints between two conductors", "design": {"substrate": "BaNb7O9", "film": "CoPt", "fit": 1}, "method": "One abrupt interface between two stoichiometric slabs in vacuum, at 0 K, with the film strained to the substrate. Indices are on the axes of each space group's standard setting. Each crystal was relaxed beforehand in r²SCAN+rVV10 in VASP. The learned potential PET-MAD ranked its faces and endings, and with D3 chose the arrangement, and but for magnetic metals and some other magnets set the film's thinning and inner displacements and each slab's far face, which DFT holds as they are. r²SCAN+rVV10 in our DFT code (PAW, 480 eV, dipole correction) relaxed up to 6 Å on each side of the interface, and the same atoms of each slab alone, for up to three pairs of endings. The values are those of the pair with the highest work of separation less the cost of its two cuts, which is the potential's less what the bare slabs gain in DFT.", "check_against_measurements": {"summary": "The works were compared with published values for 30 pairs. The 6 pairs of solid elements, whose values rest on estimated surface energies, were 0.27 J/m² off (root mean square), but the 24 of a metal on a carbide, nitride or boride, mostly measured as liquid drops and then raised by 28% (the median by which the solid metals' calculated surface energies exceed their liquids' measured surface tensions), were 1.3 J/m² too high on average, and their differences hardly beat predicting none (1.15 against 1.26 J/m²). The work functions of 41 faces, nearly all of elements, were 0.31 eV off, and 0.11 eV too low on average. Works between other compounds, and the distance, are unchecked. About a fifth of the library was added after this comparison: most of its magnets, ordered alloys and semimetals, every crystal of over 24 atoms, and those with Pr, Nd or a noble gas.", "properties": {"work of separation": {"bar": "missed, with an error in a change of 1.18 J/m², against a bar of 0.45 and 1.44 for predicting no change", "least_change_taken_as_resolved": "1.45 J/m²"}, "contact potential": {"bar": "missed, with an error in a change of 0.41 eV, against a bar of 0.30 and 0.82 for predicting no change", "least_change_taken_as_resolved": "0.45 eV"}}}, "warnings": ["Nothing tests how far the two crystals would react in time, or whether this interface could be grown. Other faces, endings or oxygen contents can give very different values."], "substrate": {"formula": "BaNb7O9", "space_group": "P4/mmm", "lattice_lengths_A": [4.191, 4.191, 12.408], "face": "(001)", "cells_in_the_ending": 1, "outer_planes_before_relaxing": "NbO₂, Nb₂O at 2.1 Å", "on_the_relaxed_bare_face": "each element's outermost atom lies at a depth of 0.0 Å for O, 0.1 Å for Nb and 10.2 Å for Ba", "bare_work_function_eV": 3.05}, "film": {"formula": "CoPt", "space_group": "P4/mmm", "lattice_lengths_A": [2.672, 2.672, 3.711], "face": "(001)", "cells_in_the_ending": 1, "outer_planes_before_relaxing": "Pt, Co at 1.9 Å", "on_the_relaxed_bare_face": "each element's outermost atom lies at a depth of 0.0 Å for Pt and 1.8 Å for Co", "note": "The lattice lengths are the unstrained crystal's, and the bare levels the strained film's.", "bare_work_function_eV": 5.23}, "fit": "5 cells of CoPt(001) on 2 of BaNb₇O₉(001), with [2-10] along [110], in 35.1 Å² and 74 atoms; the film is strained by −0.8% and −0.8% in the plane and +0.9% along its normal", "values": {"work_of_separation_J_per_m2": 1.83, "shortest_distance_across_A": 2.62, "contact_potential_eV": 2.19}, "standard_errors": {"work_of_separation_J_per_m2": 0.03, "contact_potential_eV": 0.35, "shortest_distance_across_A": 0.27}, "definitions": {"work_of_separation_J_per_m2": "The energy to part the interface into two relaxed slabs, with the film still strained.", "shortest_distance_across_A": "The shortest distance between an atom of the substrate and one of the film.", "contact_potential_eV": "The film's work function less the substrate's, on the bare faces that join.", "standard_errors": "Rough allowances for tied endings, a field in a slab, charge in r²SCAN's bands or a semimetal's gap on the k-mesh. They aren't statistical, and leave out the method's own error."}, "search": ["the learned potential PET-MAD, with D3's dispersion, relaxed 32 placings of 4 pairs of endings, and has a work of separation of 2.06 J/m² for this one", "BaNb₇O₉ ends, before relaxing and in one cell of its face, in NbO₂, Nb₂O at 2.1 Å", "CoPt ends, before relaxing and in one cell of its face, in Pt, Co at 1.9 Å", "the potential has no spin, and was given Ni in place of Co", "in the search, ferromagnetic CoPt kept its bulk's structure throughout"], "other_endings": ["in the same DFT with CoPt ending in Co, Pt at 1.9 Å, which ranks 0.00 J/m² behind: contact potential +1.48 eV and work of separation 1.89 J/m², with a bare work function of 4.53 eV for CoPt and Co–O nearest across (its joined cell's furthest atom, of Co, moved 0.32 Å)", "in the same DFT with BaNb₇O₉ ending in BaO, NbO₂ at 2.0 Å, which ranks 0.44 J/m² behind: contact potential +4.04 eV and work of separation 1.42 J/m², with a bare work function of 1.20 eV for BaNb₇O₉ and Pt–Ba nearest across (its joined cell's furthest atom, of Ba, moved 0.18 Å)", "another pair of endings ties with the first, in this ranking or in the potential's alone, so its values could have come first"], "bonding": "shortest distance across 2.62 Å (Pt–Nb, the film's atom first); contacts within 1.17 times their covalent radii and 0.7 Å of both atoms' shortest: Pt–Nb 14.2 per nm² at 2.62–2.80 Å", "structure": {"cell_A": [[4.191, 4.191, 0.0], [-4.191, 4.191, 0.0], [0.0, 0.0, 40.32]], "symbols": "Ba O O O Nb Nb Nb O Nb O O O Nb Nb Nb O O Ba O O O Nb Nb Nb O Nb O O O Nb Nb Nb O O Co Pt Co Pt Co Pt Co Pt Co Pt Co Pt Co Pt Co Pt Co Pt Co Pt Co Pt Co Pt Co Pt Co Pt Co Pt Co Pt Co Pt Co Pt Co Pt Co Pt", "substrate_atoms": 34, "positions_from_the_learned_potential_A": [[0.0, 0.0, 7.2], [2.09, 2.1, 7.09], [-0.0, 2.1, 9.03], [-2.1, 4.19, 9.03], [2.1, 2.1, 9.14], [-0.0, 2.09, 11.13], [-2.09, 4.19, 11.13], [0.0, 8.38, 11.22], [-2.09, 6.29, 13.2], [0.0, 2.1, 13.25], [-2.1, 4.19, 13.25], [-4.19, 4.19, 15.32], [-0.1, 2.1, 15.44], [-2.09, 4.09, 15.44], [-2.09, 6.29, 18.08], [0.05, 2.14, 17.4], [-2.13, 4.24, 17.4], [0.0, 4.19, 7.2], [2.09, 6.29, 7.09], [-0.0, 6.29, 9.03], [2.09, 4.19, 9.03], [-2.1, 2.1, 9.14], [-0.0, 6.28, 11.13], [2.1, 4.19, 11.13], [0.0, 4.19, 11.22], [-2.09, 2.1, 13.38], [0.0, 6.29, 13.25], [2.1, 4.19, 13.25], [0.0, 4.19, 15.32], [0.11, 6.29, 15.44], [2.1, 4.29, 15.44], [-2.09, 2.1, 17.49], [-0.04, 6.25, 17.4], [2.14, 4.15, 17.4], [-2.93, 3.78, 33.23], [-2.09, 2.1, 31.36], [-2.93, 3.78, 29.49], [-2.09, 2.1, 27.61], [-2.93, 3.78, 25.74], [-2.09, 2.1, 23.87], [-2.93, 3.78, 22.0], [-2.09, 2.1, 20.13], [-0.42, 2.94, 33.23], [0.42, 1.26, 31.36], [-0.42, 2.94, 29.49], [0.42, 1.26, 27.61], [-0.42, 2.94, 25.74], [0.42, 1.26, 23.87], [-0.42, 2.94, 22.0], [0.42, 1.26, 20.13], [0.42, 5.45, 33.23], [1.26, 3.78, 31.36], [0.42, 5.45, 29.49], [1.26, 3.78, 27.61], [0.42, 5.45, 25.74], [1.26, 3.78, 23.87], [0.42, 5.45, 22.0], [1.26, 3.78, 20.13], [2.94, 4.61, 33.23], [-0.42, 7.13, 31.36], [2.94, 4.61, 29.49], [-0.42, 7.13, 27.61], [2.94, 4.61, 25.74], [-0.42, 7.13, 23.87], [2.94, 4.61, 22.0], [-0.42, 7.13, 20.13], [2.1, 2.1, 33.23], [-1.25, 4.61, 31.36], [2.1, 2.1, 29.49], [-1.25, 4.61, 27.61], [2.1, 2.1, 25.74], [-1.25, 4.61, 23.87], [2.1, 2.1, 22.0], [-1.25, 4.61, 20.13]], "relaxed_positions_A": [[0.0, 0.0, 7.2], [2.09, 2.1, 7.09], [-0.0, 2.1, 9.03], [-2.1, 4.19, 9.03], [2.1, 2.1, 9.14], [-0.0, 2.09, 11.13], [-2.09, 4.19, 11.13], [0.0, 8.38, 11.22], [-2.1, 6.29, 13.31], [0.0, 2.1, 13.25], [-2.1, 4.19, 13.25], [-4.19, 4.19, 15.35], [-0.03, 2.09, 15.41], [-2.09, 4.16, 15.41], [-2.1, 6.29, 17.98], [0.02, 2.11, 17.39], [-2.11, 4.21, 17.39], [0.0, 4.19, 7.2], [2.09, 6.29, 7.09], [-0.0, 6.29, 9.03], [2.09, 4.19, 9.03], [-2.1, 2.1, 9.14], [-0.0, 6.28, 11.13], [2.1, 4.19, 11.13], [0.0, 4.19, 11.22], [-2.1, 2.09, 13.34], [-0.0, 6.28, 13.25], [2.1, 4.19, 13.25], [0.0, 4.19, 15.35], [0.03, 6.29, 15.41], [2.09, 4.22, 15.41], [-2.09, 2.09, 17.55], [-0.02, 6.27, 17.39], [2.11, 4.17, 17.39], [-2.93, 3.77, 33.13], [-2.1, 2.1, 31.26], [-2.93, 3.77, 29.39], [-2.1, 2.1, 27.51], [-2.93, 3.77, 25.64], [-2.1, 2.1, 23.76], [-2.93, 3.81, 21.9], [-2.1, 2.1, 20.17], [-0.42, 2.93, 33.13], [0.42, 1.26, 31.26], [-0.42, 2.93, 29.39], [0.42, 1.26, 27.51], [-0.42, 2.93, 25.64], [0.42, 1.26, 23.78], [-0.38, 2.93, 21.9], [0.43, 1.25, 20.06], [0.42, 5.45, 33.13], [1.26, 3.77, 31.26], [0.42, 5.45, 29.39], [1.26, 3.77, 27.51], [0.42, 5.45, 25.64], [1.26, 3.77, 23.78], [0.38, 5.45, 21.9], [1.25, 3.77, 20.06], [2.93, 4.61, 33.13], [-0.42, 7.13, 31.26], [2.93, 4.61, 29.39], [-0.42, 7.13, 27.51], [2.93, 4.61, 25.64], [-0.42, 7.12, 23.78], [2.93, 4.57, 21.9], [-0.43, 7.13, 20.06], [2.1, 2.1, 33.13], [-1.26, 4.61, 31.26], [2.1, 2.1, 29.39], [-1.26, 4.61, 27.51], [2.1, 2.1, 25.64], [-1.26, 4.61, 23.78], [2.1, 2.1, 21.87], [-1.25, 4.62, 20.06]], "largest_force_eV_per_A": 0.043}, "run_times": ["structure search with the learned potential PET-MAD and D3 (74 atoms): 144 s on 16 vCPUs (AMD EPYC).", "r²SCAN+rVV10 relaxation of a slab in our DFT code, 7 runs (34 to 74 atoms): 60 to 2,846 s each on 16 vCPUs (AMD EPYC, Intel Xeon).", "r²SCAN+rVV10 single point of a slab in our DFT code, 7 runs (34 to 74 atoms): 22 to 620 s each on 16 vCPUs (AMD EPYC, Intel Xeon)."]}